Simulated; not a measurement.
{"formula": "CoPdF6", "space_group": "R-3", "property": "relaxed structure and formation energy", "method": {"name": "r²SCAN+U (U = 2.3 eV on Co)", "program": "dft", "known_error": "On oxides and halides with a U in our tests, it missed measured formation enthalpies by 0.03 eV per atom and volumes by 1% on average. Its competing phases and elements may have used any of our builds. Put on one zero, their energies agreed within 0.13 meV per atom in nine of ten, but about one magnetic run in fifty ended in another state."}, "notes": ["A learned potential took the relaxation's first steps, and DFT finished it. No distortion of lower symmetry was looked for, except any that an order of spins or orbitals brings, so the crystal may be unstable against one.", "The hull is built from a list of measured and predicted phases of these elements, in the same method. Most of those were relaxed by a learned potential and then loosely by DFT, which in a few left the potential's cell as it was.", "The energies of the metals with a U, and of O₂, F₂ and Cl₂, each have a shift that is fitted to measured formation enthalpies.", "In our tests on fluorides of Cr and Co, the method favoured the metal's higher valence by about 0.2 eV per metal atom, which bears on the energy above the hull.", "The formation energy is relative to Co's fitted energy, fcc Pd (ferromagnetic in r²SCAN, unlike the real metal; the moments lower that metal by about 10 meV per Pd atom) and F₂'s fitted energy.", "Our list of phases has no other structure of this formula, so none was compared.", "In our tests on five chlorides and bromides, the gap in r²SCAN with a U was up to 1.5 eV too narrow. We have tested no fluoride, whose gap may be several eV too narrow.", "r²SCAN+U can choose the wrong magnetic order, or give one to a crystal that really has none."], "caution": "Some of these results are doubtful; see the notes after them.", "structure": {"cell": {"a": 4.966, "c": 13.575}, "sites": [["Co", "3a", 0, 0, 0], ["Pd", "3b", 0, 0, 0.5], ["F", "18f", 0.0077, 0.3573, 0.2486]], "relaxed_in": "r²SCAN+U (U = 2.3 eV on Co)", "before_relaxation": {"source": "a calculated one from the Alexandria database", "space_group": "R-3", "cell": {"a": 5.077, "c": 13.733}, "sites": [["Co", "3a", 0, 0, 0], ["Pd", "3b", 0, 0, 0.5], ["F", "18f", 0.0028, 0.3627, 0.2492]]}}, "values": {"formation_energy_eV_per_atom": -1.838, "energy_above_hull_meV_per_atom": 0, "band_gap_eV": 1.44, "gap_is_direct": false, "least_direct_gap_eV": 1.52, "density_g_per_cm3": 4.8, "volume_Å3_per_atom": 12.08, "magnetic_order": "ferromagnetic", "kind_of_order_is_decided_in_this_method": true, "net_moment_μB_per_formula_unit": 3.0, "dimensions_of_bonding": 3, "is_polar": false, "nearest_neighbours_Å": {"Pd–F": 1.93, "Co–F": 2.0}, "neighbours": {"Co": "6 F at 2.00 Å [CoF₆ octahedron]", "Pd": "6 F at 1.93 Å [PdF₆ octahedron]", "F": "1 Pd at 1.93 Å and 1 Co at 2.00 Å (Pd–F–Co 137°)"}, "shortest_distances_of_other_pairs_Å": {"Co–Pd": 3.65}, "lowest_mixture_of_other_formulas": [{"formula": "CoF3", "space_group": "C2/c", "share_of_atoms": 0.5, "formation_energy_eV_per_atom": -2.131}, {"formula": "PdF3", "space_group": "R-3", "share_of_atoms": 0.5, "formation_energy_eV_per_atom": -1.499, "structure_is_from": "our own calculations"}], "energy_above_that_mixture_meV_per_atom": -23}, "notes_on_the_results": {"notes": ["Through its 6 F, Co shares corners with 6 Pd. Through its 6 F, Pd shares corners with 6 Co.", "The relaxed crystal is itself among the listed phases, one built by analogy with a form of CoPtF₆.", "Occupations of the d shells' natural orbitals, out of 1 for each spin, with U = 2.3 eV on Co: Co, majority 1.00 × 3, 0.97 × 2 and minority 0.96 × 2, 0.10 × 2, 0.04.", "The electrons with a U may settle in several states, and this is the lowest that a search found in this cell.", "The band gap runs from the top of the valence bands at a point near k = (0.23, 0.02, 0.94) in the minority spin to the bottom of the conduction bands at a point near k = (0.4, −0.35, 0.89) in the other. The least direct gap within one spin lies at a point near k = (0.4, −0.35, 0.89). Here k is in the reciprocal axes of the conventional cell."]}, "run_times": {"relaxation_and_ground_state": ["The learned potential PET-OMat, first guess at the structure, which DFT may not use (8 atoms): 9 s on 4 vCPUs (AMD EPYC).", "r²SCAN+U single point, 12 runs: from 3 s (8 atoms, 98 k-points, light settings) to 17 s (8 atoms, 8×8×8 k-mesh, spin-polarised) on 4 vCPUs, summing to 1.7 min.", "r²SCAN+U single point, 5 runs (spin-polarised): from 8 s (16 atoms, 64 k-points, light settings) to 39 s (32 atoms, 128 k-points) on 16 vCPUs (AMD EPYC), summing to 1.7 min.", "r²SCAN+U search for the lowest filling of the orbitals, 2 runs (8 atoms, 3×3×3 k-mesh, spin-polarised, light settings): 4 to 14 s each on 4 vCPUs (AMD EPYC).", "r²SCAN+U relaxation, 2 runs (8 atoms, 98 k-points): 10 s (8 steps) and 14 s (spin-polarised, 7 steps) on 4 vCPUs (AMD EPYC).", "r²SCAN+U relaxation (8 atoms, 432 k-points, 3 steps): 6 s on 16 vCPUs (AMD EPYC).", "r²SCAN+U single point with band energies, 3 runs (8 atoms, 8×8×8 k-mesh, spin-polarised): from 6 s (bands at 38 k-points) to 7 s (bands at 49 k-points) on 16 vCPUs (AMD EPYC), summing to 20 s.", "Together these used 44 vCPU-minutes."]}}